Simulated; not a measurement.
{"formula": "Li14Mn2Se9", "space_group": "P-3", "property": "Bader charges", "method": {"name": "r²SCAN, with Bader's analysis of the density", "program": "our DFT code", "known_error": "In our tests on over 100 crystals, our DFT code's and VASP's mean charges of an element differed by 0.01 e in the median, and by about 0.3 e at most, in perchlorates, where our DFT code's match a calculation with all the electrons."}, "notes": ["Sites are numbered by element in the order of the structure's list, and are given only where an element's atoms differ by 0.05 e or more.", "A Bader charge is not an oxidation state: in a salt it's usually smaller, and in an alloy it also counts how the atoms share the space.", "Our own script averages the atoms' charges, and gives any maximum of the density on a bond between two like atoms of a non-metal or metalloid to those atoms.", "The remaining notes are on the crystal's structure and ground state.", "r²SCAN can choose the wrong magnetic order, or give one to a crystal that really has none."], "caution": "The crystal's structure or ground state is in some doubt; see the notes after the results.", "structure": {"cell": {"a": 7.396, "c": 10.37}, "sites": [["Li", "2c", 0, 0, 0.2503], ["Li", "6g", 0.0179, 0.3442, 0.0884], ["Li", "6g", 0.0332, 0.6745, 0.4109], ["Mn", "2d", "1/3", "2/3", 0.7453], ["Se", "1a", 0, 0, 0], ["Se", "2d", "1/3", "2/3", 0.9882], ["Se", "6g", 0.0236, 0.6867, 0.6621]], "relaxed_in": "r²SCAN", "starting_structure": "a calculated one from the Alexandria database"}, "values": {"mean_charges_e": {"Li": 0.88, "Mn": 1.05, "Se": -1.61}, "charges_of_unlike_sites_e": {"Se1": -1.76, "Se2": -1.58, "Se3": -1.59}, "mean_basin_volumes_Å3": {"Li": 3.8, "Mn": 14.9, "Se": 45.3}}, "ground_state": {"method": "r²SCAN", "program": "our DFT code", "energy_above_hull_meV_per_atom": 11, "magnetic_order": "antiferromagnetic"}, "notes_on_the_results": {"notes": ["The remaining notes are on the crystal's structure and ground state.", "Without a U, the gap in r²SCAN of a compound with moments on an open d shell can be several times too narrow."]}, "run_times": {"this_property": ["Our DFT code, r²SCAN single point with Bader charges (50 atoms, 48 k-points, spin-polarised): 3.0 min on 16 vCPUs (Intel Xeon)."]}}